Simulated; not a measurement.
{"material": "amorphous Al₅₀Ti₅₀ oxide", "nominal_atomic_percent": {"Al": 18.18, "O": 63.64, "Ti": 18.18}, "how_its_cells_were_made": "The learned potential PET-MAD-S 1.6 cooled 6 melts of about 99 atoms (starting temperature 3100 to 3400 K) at 67 to 75 K/ps, with its pressure corrected to DFT's, to 45% of their starting temperature, and then to 300 K in a few ps. VASP, in r²SCAN+rVV10 without spin, then relaxed each glass's atoms and volume at 0 K. Springs kept the hot anions from pairing. So fast a quench leaves more disorder than a real glass has, and the composition may really crystallise or unmix.", "cell": "Number 4 of 6. One cell's values scatter about the glass's.", "atoms_in_the_cell": {"Al": 18, "O": 63, "Ti": 18}, "structure": {"method": "A learned potential's quench, last relaxed in r²SCAN+rVV10 by our DFT code.", "cubic_cell_side_angstrom": 10.215, "positions_angstrom": {"Al": [[5.39, 2.22, 9.11], [6.68, 7.5, 4.51], [4.69, 10.04, 0.27], [7.46, 7.49, 7.58], [8.73, 9.67, 5.45], [4.13, 6.37, 6.24], [9.21, 1.65, 7.7], [9.15, 2.37, 4.98], [7.52, 9.78, 2.37], [0.13, 4.24, 10.02], [0.19, 8.91, 8.17], [5.74, 2.14, 2.31], [1.36, 5.83, 8.1], [3.72, 7.27, 3.62], [3.62, 7.02, 8.98], [8.81, 6.94, 2.97], [0.12, 0.79, 3.16], [6.02, 5.43, 10.17]], "O": [[6.59, 9.04, 8.14], [5.82, 3.66, 3.38], [0.49, 5.81, 6.41], [2.06, 4.0, 3.66], [1.34, 4.02, 8.7], [8.63, 4.64, 0.32], [3.74, 8.57, 9.94], [8.86, 8.05, 8.67], [7.11, 1.41, 9.27], [3.44, 3.75, 1.37], [7.0, 6.54, 9.19], [5.1, 6.99, 4.89], [4.6, 8.74, 3.22], [9.89, 7.1, 4.43], [8.51, 3.23, 8.06], [2.44, 7.37, 2.16], [4.97, 1.71, 0.7], [3.95, 4.64, 5.33], [9.26, 5.06, 2.98], [3.99, 5.7, 2.79], [9.28, 7.29, 1.31], [10.08, 5.8, 9.07], [7.57, 8.32, 5.85], [7.85, 3.68, 5.43], [6.37, 9.48, 0.69], [5.56, 5.24, 7.08], [1.38, 7.64, 7.68], [8.66, 0.12, 1.0], [10.2, 3.84, 5.02], [1.23, 2.01, 2.2], [0.74, 1.67, 7.4], [3.32, 10.2, 1.46], [2.96, 2.44, 6.52], [0.49, 1.27, 4.84], [8.49, 1.12, 6.15], [4.7, 0.55, 8.79], [1.0, 9.26, 9.75], [10.19, 9.12, 6.33], [2.73, 9.97, 7.13], [4.04, 2.0, 3.13], [1.05, 4.65, 1.28], [2.72, 0.14, 4.45], [8.9, 10.01, 3.7], [4.38, 5.91, 10.18], [9.25, 2.36, 3.19], [7.26, 2.82, 1.62], [2.1, 6.57, 9.91], [7.4, 8.12, 3.02], [7.55, 5.98, 4.16], [6.31, 3.82, 9.52], [0.79, 9.84, 1.89], [4.41, 7.71, 7.48], [8.06, 5.87, 6.82], [5.11, 10.1, 5.71], [2.01, 1.54, 10.0], [3.11, 5.64, 7.61], [5.79, 2.74, 7.21], [9.79, 2.45, 10.19], [6.67, 5.62, 1.6], [9.35, 0.22, 8.73], [3.85, 3.16, 8.78], [2.67, 7.19, 5.11], [6.27, 0.64, 3.07]], "Ti": [[2.95, 1.99, 1.44], [2.0, 0.96, 5.91], [7.52, 9.82, 9.47], [9.19, 5.35, 5.27], [2.8, 5.59, 1.16], [7.17, 4.14, 7.05], [4.3, 3.82, 7.05], [0.15, 0.55, 0.34], [3.89, 4.04, 3.62], [0.99, 7.47, 5.79], [0.47, 3.72, 2.96], [2.21, 8.74, 0.94], [4.5, 0.11, 3.97], [7.35, 4.5, 2.74], [2.13, 2.44, 8.4], [7.94, 2.95, 10.15], [8.75, 6.58, 9.99], [4.52, 9.59, 7.34]]}}, "density": {"method": "The volume that VASP's r²SCAN+rVV10 gave after the learned potential's quench.", "known_error": "It was 4% from the measured density (root mean square) in 45 oxide glasses and dense films.", "g_per_cm3": 3.67}, "thermal_conductivity": {"method": "Calculated by the harmonic theory of Allen and Feldman, in r²SCAN+rVV10 without spin, by our plane-wave PAW DFT code. That relaxed the cell's atoms again at its volume, to 0.003 eV/Å, and found its force constants by perturbation theory, at 500 eV and Γ. They were interpolated to 4×4×4 wavevectors, with the long-ranged forces of the Born charges. A mode's diffusivity sums its couplings to the others by the heat flux, and we gave that sum's delta function a Gaussian's standard deviation of 1.4 meV, which is four spacings of the lower half of the modes. The modes have Bose–Einstein statistics, and the structure is frozen at every temperature. Anharmonicity, the long free paths of sound waves, any electrons' heat and a film's interfaces are left out.", "known_error": "It usually reads low, and it failed its check on films. For about 55 bulk oxide glasses at room temperature, it gave a median 0.8 of the measured value, and 0.65 to 1.1 for eight in ten. About a quarter of those were measured as diffusivities, which we multiplied by our own heat capacities. For 19 oxide and nitride films the median was 0.8 too, but that range was 0.5 to 1.6, and it predicted the changes between one laboratory's films no better than assuming none. In–Zn and In–Ga–Zn oxides read 0.45 to 0.75, and no oxide of Hf or Zr could be checked. Other temperatures are nearly unchecked, and the cold values can be much lower still, as Si₃N₄'s was at 100 K.", "cautions": ["Some of these results are doubtful; see the notes after them."], "at_300_k_w_per_m_k": 1.34, "along_x_y_and_z_at_300_k_w_per_m_k": [1.33, 1.36, 1.33], "by_temperature_w_per_m_k": {"100 K": 0.523, "150 K": 0.821, "200 K": 1.05, "250 K": 1.22, "300 K": 1.34, "400 K": 1.49, "500 K": 1.58, "600 K": 1.64}, "notes_on_the_results": {"cautions": ["In this cell, the Bragg reflections are near or over our limit for a glass, so there may be some crystalline order.", "In this cell, some interpolated modes away from Γ are imaginary, and are left out."]}}, "dielectric_response": {"method": "Perturbation theory in r²SCAN+rVV10 by our DFT code, on a shifted 2×2×2 mesh, with the ions' part from the harmonic modes at Γ. One soft mode can dominate that part in a cell.", "known_error": "These weren't themselves checked against measurements. In 356 oxide cells both constants were a median 2% above those of a method in VASP, whose static constant erred by about 25% against measured oxides. That one was 1.6 to 1.8 times too high for five of nine films with much La or Zr, and only 0.4 to 0.6 of the four highest measured constants, those of Nb₂O₅, SrTa₂O₆, LaLuO₃ and a bismuth borate.", "electronic_dielectric_constant": 4.25, "static_dielectric_constant": 31.9, "mean_born_charges_e": {"Al": 3.15, "O": -2.24, "Ti": 4.68}}, "run_times": ["r²SCAN+rVV10 relaxation, perturbation theory with a field and Allen–Feldman sums in our DFT code (99 atoms): 340 s on 16 vCPUs (AMD EPYC)."]}